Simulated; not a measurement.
{"material": "amorphous SiO₂/largely crystalline HfO₂ with an oxide layer of 50% Ga and 50% Sc, at 3.6×10¹⁴ cations/cm²", "family": "thinner and thicker dipole layers between amorphous silica and largely crystalline hafnia", "design": {"dopant": "Sc", "codopant": "Ga", "share": 50, "cations": 4}, "added_cations_1e14_per_cm2": {"Ga": 1.81, "Sc": 1.81}, "method": "Learned potentials made this structure. NEP89 quenched the two films, and PET-MAD relaxed them, and then, with every mass set to 25 u, melted the middle of the stack at 5000 K, held it at 3200 K for 4.5 ps, cooled it to 1400 K in 9 ps and then to 100 K, and relaxed it. r²SCAN at 500 eV (PAW, Γ point, dipole correction) then relaxed it for up to 12 steps, towards 0.12 eV/Å. Atoms tagged 0 stayed where the potentials put them, and those tagged 2 moved as one body. The undoped stacks' and crystalline oxides' values were calculated beforehand in the DFT code, with the same PAW files. A threshold shift is the vacuum step of a blank, which is the same stack with a layer of HfO₂, less this stack's. The blank's layer has as many cations as this one. What HSE06 adds to the blank is taken from a blank with eight. No cell was tested for whether bonds still join the silica to the hafnia.", "check_against_measurements": "At this dose the method failed its check. With La, Al and Y, mean shifts from the blank were 0.165 V off, where predicting no shift gives 0.166, though the three came out in the measured order. From the stack with no layer, which wasn't the check's zero, they were 0.05 V off. The measured values were interpolated or scaled from other doses, and the other elements and quantities are unchecked at this one. No measured shift was compared for Ga. Measured with Sc alone, in other stacks: −0.05 V for a whole film of its oxide, with fixed charge taken out (Adachi et al., ECS Transactions 11(4), 157, 2007).", "limits": "There is no silicon channel, gate metal or fixed charge, and the layer was put at the interface by hand. The potentials have no explicit long-range electrostatics. PET-MAD's energies favour large dipoles more than r²SCAN's do, so it probably exaggerates differences between layers. The slab's free faces can set its gap. The melt's height is fixed by an assumed volume for each oxide, which the added thickness mostly repeats.", "note": "This is one small glass. Its step scatters from glass to glass by 0.6 to 1.2 V, depending on the layer, so only the mean of many is a prediction. A state's shares are as the DFT code divides it among the atoms, and another division would give other shares.", "zero_of_the_shifts": "The blank only adds HfO₂ to HfO₂, which should shift nothing, yet its vacuum step lies 0.21 ± 0.05 V from that of the stack with no layer, for an unknown cause. So the zero of these shifts is unsure by about that much, and those from the blank were mostly more negative than the measured ones. This layer's mean shift is negative from the blank and positive from the stack with no layer, so the calculation doesn't show which way it moves a threshold.", "threshold_shift_of_all_cells_V": {"mean": -0.055, "standard_error": 0.077, "cells": 127, "mean_from_the_stack_with_no_layer": 0.153}, "r2SCAN": {"vacuum_step_hafnia_less_silica_eV": -1.02, "slab_gap_eV": 4.207, "highest_filled_state_shares": {"O": 0.95, "Si": 0.0, "Hf": 0.05, "Sc": 0.0, "Ga": 0.0}, "lowest_empty_state_shares": {"O": 0.35, "Si": 0.01, "Hf": 0.44, "Sc": 0.2, "Ga": 0.0}, "threshold_shift_V": -0.308, "largest_force_left_eV_per_angstrom": 0.059, "dopants": {"Ga": {"effective_coordination_number": 3.56, "oxygen_bond_angstrom": 1.833, "share_of_its_oxygens_on_Si": 0.29, "share_of_its_oxygens_on_Hf": 0.71}, "Sc": {"effective_coordination_number": 5.03, "oxygen_bond_angstrom": 2.082, "share_of_its_oxygens_on_Si": 0.27, "share_of_its_oxygens_on_Hf": 1.0}}, "Si_O_Si_bridges": 42, "oxygens_on_one_Si": 12, "O_O_bonds": 0}, "structure_from_the_learned_potentials": {"cell_angstrom": [10.5, 10.5, 28.0], "elements": "O Si O O Si O O O Si O O O Si Si O O Si O O Si Si Si O O O O O O O Si Si O O Si O Si Si O Si O O O O O O O Si O O Si O Si O Si O Si O O O Si O O O Si O O Si Si O O O O O O Hf O O Hf O Hf O Hf O O Hf O O O O O O Hf O O Hf Hf O O Hf O Hf O O O O O O Hf Hf Hf O Hf O Hf Hf O Hf O O O O Hf O O O Hf Hf O O Hf O O O Hf O O Hf O O O Hf O O O O O O O O O Sc Ga Sc Ga", "tags": "1110100111100111100000000110110111001101000010001111101001101001000010112221222212112121221121211111221121111122211211221122122112221211122212211111111111", "positions_angstrom": [[2.109, 0.342, 12.203], [2.093, 1.494, 11.11], [5.934, 6.098, 9.377], [5.727, 4.44, 7.533], [5.983, 8.208, 11.215], [9.86, 3.636, 6.133], [4.069, 10.345, 7.872], [7.432, 7.835, 10.569], [0.584, 2.268, 16.873], [6.805, 3.755, 9.832], [5.632, 7.39, 12.552], [3.89, 1.062, 5.529], [5.192, 7.603, 6.317], [6.084, 0.99, 11.147], [0.869, 4.836, 10.378], [3.203, 5.826, 9.423], [1.579, 6.062, 9.521], [2.062, 2.992, 5.882], [9.553, 6.292, 6.291], [6.739, 4.906, 8.69], [4.602, 10.347, 6.326], [10.162, 10.208, 6.759], [0.714, 2.523, 8.069], [4.682, 3.587, 5.445], [3.867, 2.398, 7.788], [9.733, 7.557, 15.367], [3.322, 5.004, 15.053], [0.279, 1.008, 5.962], [8.901, 2.275, 9.265], [8.482, 8.665, 9.606], [3.622, 2.554, 6.168], [1.412, 7.418, 10.421], [4.766, 4.228, 12.768], [10.376, 4.744, 11.746], [6.201, 0.14, 6.494], [4.479, 6.776, 9.161], [2.161, 9.829, 13.441], [0.588, 1.632, 10.522], [4.22, 1.172, 8.814], [3.045, 1.079, 9.89], [7.399, 4.626, 5.557], [4.439, 8.884, 5.619], [8.222, 4.952, 8.004], [5.248, 6.187, 5.522], [5.628, 1.13, 9.607], [1.017, 6.368, 7.998], [5.783, 4.693, 5.94], [9.318, 7.638, 8.627], [10.486, 6.302, 12.261], [1.341, 7.176, 12.035], [5.016, 1.609, 12.138], [4.061, 2.784, 12.731], [2.709, 2.826, 11.813], [8.778, 4.847, 6.457], [6.37, 9.889, 11.609], [7.301, 9.563, 6.997], [8.658, 9.953, 6.218], [2.68, 6.369, 12.482], [3.671, 9.587, 13.916], [10.303, 7.266, 7.382], [7.521, 1.741, 11.359], [10.142, 0.188, 8.313], [4.367, 7.405, 7.687], [8.094, 3.011, 10.443], [7.586, 9.566, 8.599], [0.325, 8.695, 6.729], [10.347, 1.604, 9.08], [0.586, 2.57, 6.454], [8.966, 4.161, 11.146], [6.732, 8.081, 6.594], [9.212, 9.694, 10.627], [4.706, 8.056, 10.21], [8.741, 9.436, 20.541], [5.242, 6.713, 20.74], [1.743, 8.188, 22.126], [8.953, 10.279, 16.47], [3.484, 1.792, 22.549], [10.488, 0.351, 21.019], [5.235, 4.184, 20.543], [10.489, 5.6, 21.026], [4.457, 7.205, 15.152], [5.244, 8.187, 22.13], [4.474, 9.067, 17.079], [0.026, 2.95, 18.272], [6.99, 0.349, 21.027], [6.957, 8.46, 14.993], [6.988, 1.789, 22.555], [4.568, 2.276, 17.582], [10.492, 9.483, 22.493], [1.74, 6.713, 20.738], [8.634, 0.408, 13.82], [5.608, 3.914, 18.462], [1.738, 1.464, 20.734], [7.282, 2.864, 17.944], [8.736, 2.936, 22.131], [1.672, 9.977, 18.338], [10.38, 0.071, 18.969], [10.468, 3.918, 13.138], [10.319, 6.837, 17.148], [7.972, 5.577, 13.974], [1.736, 2.935, 22.127], [6.995, 9.483, 22.503], [5.079, 4.672, 16.687], [6.953, 0.043, 18.811], [3.491, 7.043, 22.549], [1.142, 10.29, 14.602], [5.942, 0.46, 15.977], [4.314, 6.039, 13.422], [8.705, 9.621, 18.377], [5.163, 9.159, 15.192], [10.488, 1.788, 22.551], [3.49, 5.6, 21.025], [8.741, 6.714, 20.739], [5.184, 0.283, 17.894], [3.744, 3.192, 15.907], [8.739, 1.466, 20.737], [3.674, 6.182, 16.687], [10.42, 5.528, 18.901], [3.494, 9.486, 22.501], [10.493, 7.041, 22.554], [1.892, 3.303, 16.668], [8.754, 4.14, 18.356], [5.247, 9.434, 20.545], [5.24, 1.462, 20.741], [7.057, 5.266, 18.894], [8.743, 8.187, 22.127], [6.989, 5.599, 21.028], [3.608, 5.214, 18.72], [1.347, 8.506, 12.914], [3.489, 0.35, 21.024], [6.979, 4.232, 22.504], [1.746, 9.434, 20.54], [1.392, 0.893, 17.016], [5.236, 2.937, 22.129], [9.274, 5.003, 16.567], [8.814, 7.748, 18.075], [9.082, 4.108, 14.647], [8.73, 4.186, 20.546], [6.993, 7.039, 22.555], [1.736, 4.184, 20.544], [9.863, 9.523, 14.828], [10.481, 4.231, 22.5], [3.485, 4.234, 22.501], [1.742, 5.978, 17.015], [3.456, 0.226, 18.936], [7.539, 2.969, 14.644], [1.012, 8.461, 17.37], [9.89, 2.365, 15.793], [9.007, 8.517, 13.17], [3.735, 2.254, 14.233], [7.82, 1.31, 15.493], [8.123, 7.295, 14.247], [1.617, 4.483, 18.456], [8.425, 9.972, 12.233]]}, "structure_after_r2SCAN": {"cell_angstrom": [10.5, 10.5, 28.0], "elements": "O Si O O Si O O O Si O O O Si Si O O Si O O Si Si Si O O O O O O O Si Si O O Si O Si Si O Si O O O O O O O Si O O Si O Si O Si O Si O O O Si O O O Si O O Si Si O O O O O O Hf O O Hf O Hf O Hf O O Hf O O O O O O Hf O O Hf Hf O O Hf O Hf O O O O O O Hf Hf Hf O Hf O Hf Hf O Hf O O O O Hf O O O Hf Hf O O Hf O O O Hf O O Hf O O O Hf O O O O O O O O O Sc Ga Sc Ga", "tags": "1110100111100111100000000110110111001101000010001111101001101001000010112221222212112121221121211111221121111122211211221122122112221211122212211111111111", "positions_angstrom": [[2.134, 0.307, 12.158], [2.093, 1.486, 11.1], [5.935, 6.099, 9.37], [5.727, 4.44, 7.533], [5.995, 8.215, 11.2], [9.86, 3.636, 6.133], [4.069, 10.345, 7.872], [7.439, 7.833, 10.555], [0.614, 2.276, 16.835], [6.808, 3.755, 9.83], [5.648, 7.394, 12.536], [3.89, 1.062, 5.529], [5.192, 7.603, 6.317], [6.09, 0.991, 11.118], [0.878, 4.847, 10.372], [3.204, 5.83, 9.419], [1.582, 6.072, 9.519], [2.062, 2.992, 5.882], [9.553, 6.292, 6.291], [6.739, 4.906, 8.69], [4.602, 10.347, 6.326], [10.162, 10.208, 6.759], [0.714, 2.523, 8.069], [4.682, 3.587, 5.445], [3.867, 2.398, 7.788], [9.778, 7.586, 15.314], [3.354, 5.003, 15.014], [0.279, 1.008, 5.962], [8.898, 2.272, 9.251], [8.488, 8.67, 9.604], [3.622, 2.554, 6.168], [1.414, 7.428, 10.416], [4.772, 4.234, 12.719], [10.387, 4.748, 11.736], [6.201, 0.14, 6.494], [4.479, 6.776, 9.161], [2.178, 9.833, 13.425], [0.586, 1.631, 10.52], [4.22, 1.172, 8.814], [3.044, 1.084, 9.877], [7.399, 4.626, 5.557], [4.439, 8.884, 5.619], [8.222, 4.952, 8.004], [5.248, 6.187, 5.522], [5.64, 1.139, 9.578], [1.017, 6.368, 7.998], [5.783, 4.693, 5.94], [9.318, 7.638, 8.627], [10.493, 6.307, 12.251], [1.348, 7.179, 12.03], [5.022, 1.619, 12.098], [4.071, 2.789, 12.699], [2.704, 2.816, 11.805], [8.778, 4.847, 6.457], [6.368, 9.895, 11.578], [7.301, 9.563, 6.997], [8.658, 9.953, 6.218], [2.693, 6.372, 12.46], [3.689, 9.596, 13.901], [10.303, 7.266, 7.382], [7.532, 1.734, 11.343], [10.142, 0.188, 8.313], [4.367, 7.405, 7.687], [8.1, 3.012, 10.433], [7.586, 9.566, 8.599], [0.325, 8.695, 6.729], [10.347, 1.604, 9.08], [0.586, 2.57, 6.454], [8.982, 4.156, 11.129], [6.732, 8.081, 6.594], [9.216, 9.712, 10.606], [4.712, 8.06, 10.2], [8.77, 9.443, 20.488], [5.271, 6.72, 20.687], [1.771, 8.194, 22.073], [8.982, 10.299, 16.436], [3.512, 1.798, 22.497], [10.517, 0.358, 20.967], [5.264, 4.19, 20.491], [10.517, 5.606, 20.974], [4.465, 7.212, 15.104], [5.273, 8.193, 22.078], [4.54, 9.044, 17.051], [0.055, 2.962, 18.229], [7.018, 0.356, 20.974], [6.987, 8.437, 14.958], [7.016, 1.796, 22.502], [4.616, 2.28, 17.538], [10.521, 9.489, 22.44], [1.768, 6.719, 20.685], [8.638, 0.441, 13.803], [5.632, 3.919, 18.406], [1.767, 1.47, 20.681], [7.331, 2.885, 17.852], [8.765, 2.942, 22.078], [1.703, 9.98, 18.292], [10.412, 0.069, 18.918], [10.502, 3.915, 13.116], [10.367, 6.856, 17.09], [8.041, 5.589, 13.899], [1.765, 2.942, 22.074], [7.024, 9.489, 22.45], [5.103, 4.694, 16.65], [6.989, 0.065, 18.762], [3.52, 7.05, 22.497], [1.151, 10.33, 14.562], [5.965, 0.451, 15.938], [4.325, 6.039, 13.396], [8.737, 9.638, 18.336], [5.203, 9.15, 15.156], [10.517, 1.795, 22.498], [3.518, 5.606, 20.972], [8.77, 6.72, 20.686], [5.218, 0.272, 17.854], [3.777, 3.202, 15.867], [8.767, 1.473, 20.685], [3.698, 6.201, 16.652], [10.452, 5.548, 18.846], [3.523, 9.492, 22.448], [10.522, 7.047, 22.501], [1.936, 3.292, 16.635], [8.779, 4.166, 18.305], [5.276, 9.44, 20.492], [5.268, 1.469, 20.688], [7.086, 5.27, 18.839], [8.772, 8.193, 22.075], [7.018, 5.605, 20.975], [3.644, 5.224, 18.677], [1.359, 8.501, 12.923], [3.518, 0.356, 20.971], [7.008, 4.238, 22.452], [1.774, 9.441, 20.487], [1.398, 0.886, 16.97], [5.265, 2.944, 22.076], [9.306, 5.034, 16.518], [8.887, 7.772, 18.031], [9.102, 4.12, 14.618], [8.759, 4.192, 20.494], [7.022, 7.046, 22.502], [1.765, 4.191, 20.491], [9.872, 9.553, 14.783], [10.51, 4.238, 22.448], [3.514, 4.241, 22.449], [1.773, 5.953, 16.966], [3.484, 0.235, 18.879], [7.543, 3.0, 14.642], [1.123, 8.441, 17.312], [9.928, 2.398, 15.75], [9.009, 8.556, 13.118], [3.771, 2.257, 14.203], [7.831, 1.347, 15.508], [8.175, 7.303, 14.192], [1.644, 4.485, 18.409], [8.441, 10.027, 12.208]]}, "run_times": ["melt and quench of 2 cells with the learned potential PET-MAD, 64 runs (154 atoms): 1,962 to 5,348 s each on 4 vCPUs (AMD EPYC, Intel Xeon).", "r²SCAN relaxation, 128 runs (154 atoms): 89 to 797 s each on 16 vCPUs (AMD EPYC, Intel Xeon).", "HSE06 single point, 4 runs (154 atoms): 390 to 873 s each on 16 vCPUs (AMD EPYC, Intel Xeon)."]}